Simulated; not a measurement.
{"material": "CdI₂ on GaS", "family": "stacked monolayers of unlike semiconductors", "design": {"first": "GaS", "second": "CdI2"}, "what": "The band offsets of one monolayer on another. The barrier for an electron is the second sheet's conduction edge less the first's, and for a hole the first's valence edge less the second's. Where a sheet's two faces are of different elements, the one named last faces the other sheet. A polar sheet's free structure may be given either way up. No sheet's stability was tested. Structures are Cartesian, in Å.", "method": "Each free sheet is relaxed in r²SCAN+rVV10 within its structure type, after a rough relaxation in PBEsol. Its band edges against the vacuum are HSE06's, with r²SCAN's shift by spin–orbit coupling. A slightly strained common cell, relaxed in r²SCAN+rVV10, adds the dipole that joining makes. It stands for a twisted or incommensurate stack, on which the spacing and binding depend. The sheets' mixing of states and screening of each other are left out, as are excitons, and an alloy is one ordered cell. All is in VASP, without spin polarisation.", "check_against_measurements": {"summary": "No barrier for electrons was scored against a measurement in this family. Five between dichalcogenides of Mo, W or Pt were missed by 0.07 eV on average (Baranowski 2017, Li 2021, Catanzaro 2023, Zhao 2024, Zhang 2025). The one that was found for another sheet, from MoS₂ into BN, is converted from two measurements for holes that disagree (Xing 2020, Huberich 2026), and the calculation is 1.3 eV under their mean. The barrier for holes failed its check, mostly through doubtful measurements that it missed by up to 2.8 eV, as from WSe₂ into SnS₂ (Zribi 2019). It was 0.4 to 0.5 eV too small into BN from three dichalcogenides (Ulstrup 2019, Sushko 2020, Magorrian 2022), and 0.4 too large from MoSe₂ into PbI₂ (Xiao 2020). From WS₂ into GaS it is 0.97 eV, against 0.58 for stoichiometric GaS and 0.92 for a sulphur-poor film (Lu 2021). The least change below is a guess from those misses. No binding energy was checked.", "properties": {"barrier for electrons": {"bar": "unchecked", "least_change_taken_as_resolved": "0.6 eV"}}, "failed": {"barrier for holes": "an error in a change of 1.12 eV, against a bar of 0.35 and 1.07 for predicting no change, mostly through three doubtful measurements among nine"}}, "caution": "Some of these results are doubtful; see the notes after them.", "first": {"name": "GaS", "formula": "GaS", "structure_type": "like GaSe, with pairs of bonded cations", "edges_against_the_facing_vacuum_eV": {"r2SCAN": {"valence": -6.477, "conduction": -3.628}, "HSE06": {"valence": -6.811, "conduction": -3.51}, "HSE06_with_spin_orbit_shift": {"valence": -6.807, "conduction": -3.509}}, "edges_in_this_cell's_zone": ["0.34 Å⁻¹ from Γ", "M"], "gap_eV": 3.297, "least_direct_gap_eV": 3.82, "vacuum_rise_from_far_to_facing_side_eV": 0.0, "before_relaxing": {"symbols": ["S", "Ga", "Ga", "S"], "cell": [[3.4958, 0.0, 0.0], [-1.7479, 3.027452, 0.0], [0.0, 0.0, 18.517846]], "positions": [[0.0, 2.018301, 7.0], [0.0, 0.0, 8.038923], [0.0, 0.0, 10.478923], [0.0, 2.018301, 11.517846]]}, "relaxed": {"symbols": ["S", "Ga", "Ga", "S"], "cell": [[3.574396, 0.0, 0.0], [-1.787198, 3.095518, 0.0], [0.0, 0.0, 18.595889]], "positions": [[-0.0, 2.063679, 7.0], [-0.0, 0.0, 8.078039], [-0.0, 0.0, 10.51785], [-0.0, 2.063679, 11.595889]]}}, "second": {"name": "CdI2", "formula": "CdI2", "structure_type": "octahedra, like CdI₂", "edges_against_the_facing_vacuum_eV": {"r2SCAN": {"valence": -6.634, "conduction": -3.728}, "HSE06": {"valence": -6.962, "conduction": -3.538}, "HSE06_with_spin_orbit_shift": {"valence": -6.631, "conduction": -3.515}}, "edges_in_this_cell's_zone": ["Γ", "M"], "gap_eV": 3.116, "least_direct_gap_eV": 3.469, "vacuum_rise_from_far_to_facing_side_eV": 0.0, "before_relaxing": {"symbols": ["I", "Cd", "I"], "cell": [[4.0469, 0.0, 0.0], [-2.02345, 3.504718, 0.0], [0.0, 0.0, 17.193598]], "positions": [[0.0, 2.336479, 7.0], [0.0, 0.0, 8.596799], [2.02345, 1.168239, 10.193598]]}, "relaxed": {"symbols": ["I", "Cd", "I"], "cell": [[4.252142, 0.0, 0.0], [-2.126071, 3.682463, 0.0], [0.0, 0.0, 17.452875]], "positions": [[-0.0, 2.454975, 7.0], [-0.0, 0.0, 8.726437], [2.126071, 1.227488, 10.452875]]}}, "alignment": "type I, with both carriers lowest in CdI₂", "barriers_from_first_into_second_eV": {"electron": -0.026, "hole": -0.155}, "stack": {"principal_strains": [[0.0152, 0.0152], [-0.0146, -0.0146]], "spacing_A": 3.616, "rigid_binding_meV_per_A2": 10.72, "rise_of_second_sheet_by_the_dipole_eV": -0.021, "before_relaxing": {"symbols": ["S", "Ga", "Ga", "S", "S", "Ga", "Ga", "S", "S", "Ga", "Ga", "S", "S", "Ga", "Ga", "S", "I", "Cd", "I", "I", "Cd", "I", "I", "Cd", "I"], "cell": [[7.257664, 0.0, 0.0], [-3.628832, 6.285321, 0.0], [0.0, 0.0, 25.585764]], "positions": [[0.0, 2.095107, 7.0], [0.0, 0.0, 8.078039], [0.0, 0.0, 10.51785], [0.0, 2.095107, 11.595889], [-1.814416, 5.237768, 7.0], [-1.814416, 3.142661, 8.078039], [-1.814416, 3.142661, 10.51785], [-1.814416, 5.237768, 11.595889], [3.628832, 2.095107, 7.0], [3.628832, 0.0, 8.078039], [3.628832, 0.0, 10.51785], [3.628832, 2.095107, 11.595889], [1.814416, 5.237768, 7.0], [1.814416, 3.142661, 8.078039], [1.814416, 3.142661, 10.51785], [1.814416, 5.237768, 11.595889], [2.729221, 0.17, 18.585764], [3.938832, 2.265107, 16.859327], [1.51961, 2.265107, 15.132889], [-0.89961, 2.265107, 18.585764], [0.31, 4.360214, 16.859327], [-2.109221, 4.360214, 15.132889], [2.729221, 4.360214, 18.585764], [0.31, 0.17, 16.859327], [5.148442, 0.17, 15.132889]]}, "relaxed": {"symbols": ["S", "Ga", "Ga", "S", "S", "Ga", "Ga", "S", "S", "Ga", "Ga", "S", "S", "Ga", "Ga", "S", "I", "Cd", "I", "I", "Cd", "I", "I", "Cd", "I"], "cell": [[7.257664, 0.0, 0.0], [-3.628832, 6.285321, 0.0], [0.0, 0.0, 25.661173]], "positions": [[-0.00026, 2.095292, 7.000399], [-0.000525, 0.000391, 8.050598], [-0.001261, 0.00143, 10.493214], [-0.006603, 2.09469, 11.549818], [-1.814093, 5.238141, 7.001082], [-1.814875, 3.142884, 8.050975], [-1.815601, 3.141288, 10.495204], [-1.811278, 5.246093, 11.537817], [3.628994, 2.095283, 7.0], [3.629996, 0.000843, 8.050774], [3.630678, 0.002758, 10.494113], [3.630795, 2.095989, 11.556056], [1.814536, 5.237067, 7.000646], [1.814458, 3.14137, 8.051079], [1.815076, 3.140339, 10.495985], [1.816147, 5.229457, 11.544324], [2.728911, 0.169412, 18.659083], [3.938776, 2.265811, 16.908957], [1.524979, 2.265645, 15.158125], [-0.898035, 2.264796, 18.661173], [0.309239, 4.358251, 16.910885], [-2.112248, 4.350832, 15.169084], [2.728129, 4.361317, 18.659785], [0.30927, 0.170722, 16.912652], [5.146618, 0.178006, 15.161896]]}}, "notes_on_the_results": {"warnings": ["One barrier is too near zero for this method to settle the type of alignment."]}, "run_times": ["r²SCAN+rVV10 relaxation of a free sheet in VASP, on 9×9 k-points (4 atoms): 364 s on 16 vCPUs (AMD EPYC).", "r²SCAN and HSE06 bands of a free sheet in VASP, on 18×18 k-points (4 atoms): 616 s on 16 vCPUs (AMD EPYC).", "r²SCAN bands of a free sheet with spin–orbit coupling in VASP, on 36×36 k-points (4 atoms): 1,015 s on 16 vCPUs (AMD EPYC).", "r²SCAN+rVV10 relaxation of a free sheet in VASP, on 8×8 k-points (3 atoms): 350 s on 16 vCPUs (AMD EPYC).", "r²SCAN and HSE06 bands of a free sheet in VASP, on 12×12 k-points (3 atoms): 135 s on 16 vCPUs (AMD EPYC).", "r²SCAN bands of a free sheet with spin–orbit coupling in VASP, on 24×24 k-points (3 atoms): 272 s on 16 vCPUs (AMD EPYC).", "r²SCAN+rVV10 search for the stack's spacing in VASP, on 3×3 k-points (25 atoms): 777 s on 16 vCPUs (Intel Xeon).", "r²SCAN+rVV10 relaxation of the stack in VASP, on 3×3 k-points (25 atoms): 865 s on 16 vCPUs (Intel Xeon).", "r²SCAN+rVV10 energy and dipole of the stack in VASP, on 3×3 k-points (25 atoms): 450 s on 16 vCPUs (Intel Xeon).", "r²SCAN+rVV10 energy and dipole of the stack's lower sheet in VASP, on 3×3 k-points (16 atoms): 326 s on 16 vCPUs (AMD EPYC).", "r²SCAN+rVV10 energy and dipole of the stack's upper sheet in VASP, on 3×3 k-points (9 atoms): 207 s on 16 vCPUs (Intel Xeon)."]}